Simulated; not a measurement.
{"formula": "Sc8Ti", "space_group": "I4/mmm", "property": "a calculation that gave no result", "of": {"calculation": "magnetocrystalline anisotropy", "settings": {"functional": "r2SCAN", "self-consistent": false}}, "method": {"name": "magnetocrystalline anisotropy, for the crystal as relaxed in r²SCAN", "program": "dft"}, "notes": ["The remaining notes are on the crystal's structure and ground state.", "r²SCAN can give a metal moments that are too large, or that the real one lacks, and can choose the wrong order."], "structure": {"cell": {"a": 9.683, "c": 4.664}, "sites": [["Sc", "8h", 0.337, 0.337, 0], ["Sc", "8i", 0.3318, 0, 0], ["Ti", "2a", 0, 0, 0]], "relaxed_in": "r²SCAN", "starting_structure": "a calculated one from the Alexandria database"}, "ground_state": {"method": "r²SCAN", "program": "dft", "energy_above_hull_meV_per_atom": 104, "magnetic_order": "ferrimagnetic"}, "notes_on_the_results": {"notes": ["The anisotropy is not settled, since the spins' response to spin–orbit coupling could not be solved."]}, "run_times": {"this_calculation": ["r²SCAN single point with force-theorem magnetic anisotropy, stopped by an error (9 atoms, 192 k-points, spin-polarised): 26 s on 16 vCPUs (AMD EPYC)."]}}